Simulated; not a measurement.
{"property": "hyperfine couplings of a paramagnetic defect, as ESR and ENDOR would see them", "host": "wurtzite GaN", "formula": "GaN", "defect": "F on a site of N next to Mn on a site of Ga", "symbol": "F_N–Mn_Ga", "charge": -1, "spin_S": "5/2", "method": "Every coupling is calculated by DFT, and not measured, in the plane-wave PAW program VASP 6.6.1 (a patched build), with the tensors as in Szász, Hornos, Marsman and Gali (Phys. Rev. B 88, 075202). Each is under its method's name: the screened hybrid HSE06; DD-PBE0, an unscreened hybrid with a share of 1/ε∞ = 0.184 of exact exchange (with ε∞ from r²SCAN in our DFT code); the meta-GGA r²SCAN; or the GGA PBEsol. With less exact exchange a trapped carrier tends to spread further. The cell has 156 sites, on r²SCAN's lattice from our DFT code, with one mean-value k-point, a cutoff of 405 eV and the PAW files F, Ga_d_GW, Mn_pv and N. The starting structure and the spin came from an earlier search over sites, shapes and spins, in r²SCAN and HSE06 in our DFT code. HSE06 relaxed it at that spin, aiming at forces under 0.05 eV/Å. Each method was then made self-consistent at that one structure and spin, from HSE06's orbitals. To show the one k-point's error, which is probably smaller in the hybrids, PBEsol was also run on a 2×2×2 Monkhorst–Pack mesh. The contact term includes VASP's perturbative term for the core's polarisation at F, Mn and N, which VASP finds with a GGA's potential in every method. It leaves out the frozen core's polarisation at Ga. No zero-field splitting is given, since this method can't give one for spins on heavier atoms or on separate anions. The calculation is scalar-relativistic, with no spin–orbit coupling, and so has no g shift and no orbital term. It has no vibrations either. Nuclear spins, moments and abundances are from EasySpin's table, after Stone (IAEA INDC(NDS)-0658 and 0650).", "lab_check": "For transition-metal guests' own nuclei, the method missed its check against 28 measured couplings: HSE06's median error in a coupling's size was 39%, with 8 within 30%. DD-PBE0's was 39%, r²SCAN's 51% and PBEsol's 48%. Even the 16 d³ and d⁵ ions of V to Fe, which have little orbital moment, were all too small in size in HSE06, by 30 to 57%. The 5 d⁷ and d⁸ ions of Co, Ni and Cu, whose orbital term is left out, were all too large, by 15 to 216%. For nuclei other than transition-metal guests' own, the method passed its check against 73 measured couplings of 45 centres: HSE06's median error in a coupling's size was 7%, with 65 within 30%. DD-PBE0's was 7%, r²SCAN's 10% and PBEsol's 19%. HSE06's median error in 16 measured quadrupole couplings' sizes was 8%, and 58 of 71 centres had the point group of their source's model. Signs weren't checked, and many of the measured values were read from abstracts or from others' tables. Another 8 measured centres have no finished calculation.", "known_error": "In tests in HSE06 on a few centres, the largest coupling of the atom with the most spin changed by up to 7% in a cell twice as large (5 centres, in SiC, AlN, Si₃N₄ and HfO₂), by up to 3% with a higher cutoff and finer grids (9 centres), and by under 1% when relaxed further (10). In the first two of those tests, weaker couplings changed by up to 11% and 6%. All of those were at the Γ point. For five more centres in smaller cells of InGaZnO₄, In₂O₃ and ZnO, three of them at a mean-value point, the higher cutoff and finer grids changed none by over 4%. In narrower gaps the spin reaches further, and the errors are larger: for Se⁺ in Si, in PBEsol, 512 sites on a mesh changed the nearest Si's coupling by about 20%, and a weaker one by over a factor of two. Each PAW file was tested on a few small radicals or free ions, against all-electron X2C in PySCF in the same functional, with the coupling's operator by our own code. Each isotope below has VASP's error in a for the worst test with s-like spin, and for the worst with pure p or d spin, whose a comes from polarisation alone, where there was such a test. Those errors are percentages of the all-electron HSE06 value, and a positive one lies on the side away from zero. With p or d spin, much of r²SCAN's and PBEsol's difference from HSE06 in a is this error in the core's treatment, so b and the atoms' spins compare the functionals more fairly. The field gradients weren't tested in that way. Quadrupole couplings of B, Zn, Ga, Ge and In may be somewhat off. Searching 61 defects again, with three times the random moves, found a lower state at 7 of their 183 stable charges (4%).", "definitions": "Couplings are for H = S·A·I, with the state's whole spin S, and include the sign of the isotope's magnetic moment. The isotropic part a is the contact term. The axial part b is half of the dipolar principal value of largest size, so an axial tensor has a + 2b along its axis and a − b across it. At g = 2, 28.0 MHz splits a line by 1 mT. Vzz is the electric field gradient's principal value of largest size, and η is |Vxx − Vyy|/|Vzz|. In the methods other than HSE06, b and Vzz are from the principal values whose axes lie nearest to HSE06's. An atom's spin is the net spin, in electrons, of all the space that is nearer to it than to any other atom, so a vacancy's is shared among its neighbours. The parts by angular momentum are those within its PAW sphere, which misses much of a diffuse orbital and can take in some of a neighbour's. Places are in Å from the defect's middle. They and the axes are in the Cartesian frame of the primitive cell below. A small v is a vacancy.", "notes": ["Spin lies in the d shell of Mn. Except in high-spin d⁵ and octahedral d³, the missing orbital term can change its couplings by up to a factor of three, or even their sign."], "structure_in_HSE06": {"in_words": "One F lies between the sites, with 2 Ga at 1.88 to 2.13 Å and 1 Mn at 2.09 Å. One Mn lies on a 4-fold site of Ga, with 3 N at 2.04 to 2.09 Å and 1 F at 2.09 Å. A 4-fold site of N is empty, 1.16 Å from the F and 1.99 Å from the Mn. Those two atoms are 2.09 Å apart.", "atoms_as_element_x_y_z_spin": ["F 0.52 0.28 -0.69 0.06", "Mn -0.27 -1.07 0.69 4.56", "Ga -1.63 1.69 0.70 0.00", "Ga 1.20 1.74 0.70 0.03", "Ga -0.22 0.76 -2.35 0.00", "N -0.25 -1.03 2.73 0.06", "N -1.92 -2.01 -0.06 0.06", "N 1.43 -2.06 -0.02 0.06", "N 2.90 0.83 0.04 0.00", "N -0.27 -1.12 -2.71 0.00", "N 1.38 1.75 -2.69 0.00", "Ga 1.34 -1.97 -1.94 0.01"]}, "spin_on_all_atoms_by_element": {"HSE06": {"F": 0.06, "Ga": 0.12, "Mn": 4.57, "N": 0.25}, "DD-PBE0": {"F": 0.06, "Ga": 0.14, "Mn": 4.52, "N": 0.28}, "r²SCAN": {"F": 0.06, "Ga": 0.15, "Mn": 4.47, "N": 0.32}, "PBEsol": {"F": 0.07, "Ga": 0.2, "Mn": 4.33, "N": 0.4}, "PBEsol on the mesh": {"F": 0.07, "Ga": 0.2, "Mn": 4.33, "N": 0.4}}, "isotopes": {"¹⁹F": {"I": "1/2", "γ/2π_MHz/T": 40.078, "natural_abundance_percent": 100.0, "tests_on_radicals": {"with s-like spin": {"all_electron_a_in_HSE06_MHz": 999, "VASP's_error_percent": {"HSE06": -1, "r²SCAN": 7, "PBEsol": 0}}, "with pure p spin": {"all_electron_a_in_HSE06_MHz": 153, "VASP's_error_percent": {"HSE06": 32, "r²SCAN": 205, "PBEsol": 59}}, "VASP's_error_in_b_in_HSE06_percent": 1}}, "⁵⁵Mn": {"I": "5/2", "γ/2π_MHz/T": 10.529, "Q_barn": 0.33, "natural_abundance_percent": 100.0, "tests_on_radicals": {"with pure d spin": {"all_electron_a_in_HSE06_MHz": -291, "VASP's_error_percent": {"HSE06": -9, "r²SCAN": 13, "PBEsol": 0}}}}, "⁶⁹Ga": {"I": "3/2", "γ/2π_MHz/T": 10.248, "Q_barn": 0.171, "natural_abundance_percent": 60.108, "tests_on_radicals": {"with s-like spin": {"all_electron_a_in_HSE06_MHz": 1783, "VASP's_error_percent": {"HSE06": -1, "r²SCAN": -3, "PBEsol": 0}}, "with pure p spin": {"all_electron_a_in_HSE06_MHz": -310, "VASP's_error_percent": {"HSE06": 22, "r²SCAN": 31, "PBEsol": 5}}, "VASP's_error_in_b_in_HSE06_percent": -2}}, "¹⁴N": {"I": "1", "γ/2π_MHz/T": 3.078, "Q_barn": 0.02044, "natural_abundance_percent": 99.632, "tests_on_radicals": {"with s-like spin": {"all_electron_a_in_HSE06_MHz": 127, "VASP's_error_percent": {"HSE06": 2, "r²SCAN": 13, "PBEsol": 5}}, "with pure p spin": {"all_electron_a_in_HSE06_MHz": 26.2, "VASP's_error_percent": {"HSE06": 6, "r²SCAN": 67, "PBEsol": 22}}, "VASP's_error_in_b_in_HSE06_percent": 3}}}, "about_the_shells": "No symmetry was imposed on the runs. The approximate point group has those of the crystal's operations that keep the nearby atoms within 0.07 Å (0.2 Å in a flexible network, if its bonds match), and the main spins and their couplings within 15%, in HSE06 or on a mesh if one was run. Spins and tensors are averaged over it, since the supercell and its k-point often have less symmetry than the defect. Where they split like nuclei by more than that, the group found is too low. A shell is the nuclei of one element that lie about as far from the defect's middle and whose principal values match within about 5% of the largest, by symmetry or by chance. Its values are their mean, and its place, neighbours and axis are those of one of them. Only the defect's own atoms, those with the most spin and the most strongly coupled are given, and none that lies nearly as close to the defect's image in the next cell. The values are for one frozen structure, whose spin can be gathered on fewer atoms than ESR finds. A real centre that hops or tunnels between like distortions shows their average, and one on another of the host's sites may differ.", "approximate_point_group": "C1", "shells": [{"nucleus": "¹⁹F", "count": 1, "role": "the defect's own", "place_Å": "0.52 0.28 -0.69", "from_the_nearest_atom_with_the_most_spin_Å": 2.09, "neighbours": "2 Ga at 1.88 to 2.13 Å and 1 Mn at 2.09 Å", "spin_on_each_atom": {"HSE06": 0.06, "DD-PBE0": 0.063, "r²SCAN": 0.063, "PBEsol": 0.073, "PBEsol on the mesh": 0.073}, "spin_in_its_sphere_in_HSE06": {"s": 0.004, "p": 0.019}, "isotropic_a_MHz": {"HSE06": 84.6, "DD-PBE0": 86.4, "r²SCAN": 91.3, "PBEsol": 91.7, "PBEsol on the mesh": 93.2}, "core's_part_of_a_in_HSE06_MHz": -5.42, "axial_b_MHz": {"HSE06": 9.33, "DD-PBE0": 9.41, "r²SCAN": 9.62, "PBEsol": 9.42, "PBEsol on the mesh": 9.51}, "principal_values_in_HSE06_MHz": [103, 80.7, 69.8], "axis_of_b_in_HSE06": "-0.43 -0.59 0.68"}, {"nucleus": "⁵⁵Mn", "count": 1, "role": "the defect's own and the one with the most spin in HSE06", "place_Å": "-0.27 -1.07 0.69", "neighbours": "3 N at 2.04 to 2.09 Å and 1 F at 2.09 Å", "spin_on_each_atom": {"HSE06": 4.565, "DD-PBE0": 4.521, "r²SCAN": 4.47, "PBEsol": 4.327, "PBEsol on the mesh": 4.329}, "spin_in_its_sphere_in_HSE06": {"s": 0.033, "p": 0.061, "d": 4.314}, "isotropic_a_MHz": {"HSE06": -92.8, "DD-PBE0": -87.0, "r²SCAN": -54.4, "PBEsol": -65.9, "PBEsol on the mesh": -66.3}, "core's_part_of_a_in_HSE06_MHz": -225, "axial_b_MHz": {"HSE06": -3.07, "DD-PBE0": -2.97, "r²SCAN": -3.14, "PBEsol": -2.62, "PBEsol on the mesh": -2.6}, "principal_values_in_HSE06_MHz": [-99.0, -90.0, -89.5], "axis_of_b_in_HSE06": "-0.10 0.98 -0.19", "quadrupole_coupling_eQVzz/h_MHz": {"HSE06": 64.3, "DD-PBE0": 63.2, "r²SCAN": 63.8, "PBEsol": 58.5, "PBEsol on the mesh": 58.3}, "η_in_HSE06": 0.25}, {"nucleus": "⁶⁹Ga", "count": 1, "place_Å": "1.20 1.74 0.70", "from_the_nearest_atom_with_the_most_spin_Å": 3.17, "neighbours": "3 N at 1.96 to 2.03 Å and 1 F at 2.13 Å", "spin_on_each_atom": {"HSE06": 0.029, "DD-PBE0": 0.03, "r²SCAN": 0.038, "PBEsol": 0.038, "PBEsol on the mesh": 0.04}, "spin_in_its_sphere_in_HSE06": {"s": 0.007, "p": 0.008, "d": 0.002}, "isotropic_a_MHz": {"HSE06": 28.4, "DD-PBE0": 30.1, "r²SCAN": 40.6, "PBEsol": 37.5, "PBEsol on the mesh": 39.3}, "axial_b_MHz": {"HSE06": 1.23, "DD-PBE0": 1.28, "r²SCAN": 1.54, "PBEsol": 1.44, "PBEsol on the mesh": 1.5}, "principal_values_in_HSE06_MHz": [30.9, 27.6, 26.7], "axis_of_b_in_HSE06": "0.86 0.47 0.19", "quadrupole_coupling_eQVzz/h_MHz": {"HSE06": 23.8, "DD-PBE0": 23.7, "r²SCAN": 24.4, "PBEsol": 23.3, "PBEsol on the mesh": 23.3}, "η_in_HSE06": 0.47}, {"nucleus": "⁶⁹Ga", "count": 1, "place_Å": "-1.86 -1.98 -1.98", "from_the_nearest_atom_with_the_most_spin_Å": 3.24, "neighbours": "4 N at 1.92 to 1.95 Å", "spin_on_each_atom": {"HSE06": 0.008, "DD-PBE0": 0.009, "r²SCAN": 0.009, "PBEsol": 0.011, "PBEsol on the mesh": 0.011}, "spin_in_its_sphere_in_HSE06": {"s": 0.003, "p": 0.003, "d": 0.002}, "isotropic_a_MHz": {"HSE06": 10.1, "DD-PBE0": 10.9, "r²SCAN": 12.5, "PBEsol": 14.1, "PBEsol on the mesh": 14.2}, "axial_b_MHz": {"HSE06": 0.7, "DD-PBE0": 0.71, "r²SCAN": 0.71, "PBEsol": 0.77, "PBEsol on the mesh": 0.77}, "principal_values_in_HSE06_MHz": [11.5, 9.77, 9.09], "axis_of_b_in_HSE06": "0.19 0.10 0.98", "quadrupole_coupling_eQVzz/h_MHz": {"HSE06": -9.4, "DD-PBE0": -9.25, "r²SCAN": -8.87, "PBEsol": -8.63, "PBEsol on the mesh": -8.58}, "η_in_HSE06": 0.59}, {"nucleus": "⁶⁹Ga", "count": 1, "place_Å": "-0.27 0.80 3.27", "from_the_nearest_atom_with_the_most_spin_Å": 3.19, "neighbours": "4 N at 1.91 to 1.96 Å", "spin_on_each_atom": {"HSE06": 0.008, "DD-PBE0": 0.008, "r²SCAN": 0.009, "PBEsol": 0.012, "PBEsol on the mesh": 0.012}, "spin_in_its_sphere_in_HSE06": {"s": 0.002, "p": 0.003, "d": 0.002}, "isotropic_a_MHz": {"HSE06": 9.53, "DD-PBE0": 10.2, "r²SCAN": 11.9, "PBEsol": 13.1, "PBEsol on the mesh": 13.0}, "axial_b_MHz": {"HSE06": 0.68, "DD-PBE0": 0.7, "r²SCAN": 0.71, "PBEsol": 0.77, "PBEsol on the mesh": 0.77}, "principal_values_in_HSE06_MHz": [10.9, 9.19, 8.49], "axis_of_b_in_HSE06": "-0.02 0.87 0.49", "quadrupole_coupling_eQVzz/h_MHz": {"HSE06": -9.47, "DD-PBE0": -9.28, "r²SCAN": -9.05, "PBEsol": -8.45, "PBEsol on the mesh": -8.53}, "η_in_HSE06": 0.65}, {"nucleus": "⁶⁹Ga", "count": 1, "place_Å": "-3.42 -1.04 0.63", "from_the_nearest_atom_with_the_most_spin_Å": 3.15, "neighbours": "4 N at 1.91 to 1.97 Å", "spin_on_each_atom": {"HSE06": 0.01, "DD-PBE0": 0.011, "r²SCAN": 0.012, "PBEsol": 0.015, "PBEsol on the mesh": 0.015}, "spin_in_its_sphere_in_HSE06": {"s": 0.002, "p": 0.003, "d": 0.003}, "isotropic_a_MHz": {"HSE06": 8.65, "DD-PBE0": 9.35, "r²SCAN": 10.4, "PBEsol": 12.2, "PBEsol on the mesh": 12.0}, "axial_b_MHz": {"HSE06": 0.63, "DD-PBE0": 0.64, "r²SCAN": 0.62, "PBEsol": 0.7, "PBEsol on the mesh": 0.69}, "principal_values_in_HSE06_MHz": [9.91, 8.47, 7.59], "axis_of_b_in_HSE06": "0.93 -0.31 -0.19", "quadrupole_coupling_eQVzz/h_MHz": {"HSE06": -10.5, "DD-PBE0": -10.3, "r²SCAN": -10.0, "PBEsol": -9.58, "PBEsol on the mesh": -9.63}, "η_in_HSE06": 0.7}, {"nucleus": "⁶⁹Ga", "count": 1, "place_Å": "-1.63 1.69 0.70", "from_the_nearest_atom_with_the_most_spin_Å": 3.08, "neighbours": "3 N at 2.00 to 2.06 Å", "spin_on_each_atom": {"HSE06": 0.004, "DD-PBE0": 0.007, "r²SCAN": 0.005, "PBEsol": 0.019, "PBEsol on the mesh": 0.019}, "spin_in_its_sphere_in_HSE06": {"s": -0.003, "p": -0.004, "d": 0.003}, "isotropic_a_MHz": {"HSE06": -8.82, "DD-PBE0": -7.01, "r²SCAN": -9.94, "PBEsol": 1.51, "PBEsol on the mesh": 1.06}, "axial_b_MHz": {"HSE06": 0.62, "DD-PBE0": 0.63, "r²SCAN": 0.94, "PBEsol": 0.59, "PBEsol on the mesh": 0.61}, "principal_values_in_HSE06_MHz": [-9.78, -9.11, -7.58], "axis_of_b_in_HSE06": "0.76 0.60 -0.24", "quadrupole_coupling_eQVzz/h_MHz": {"HSE06": -24.7, "DD-PBE0": -23.4, "r²SCAN": -23.1, "PBEsol": -17.9, "PBEsol on the mesh": -18.0}, "η_in_HSE06": 0.69}, {"nucleus": "¹⁴N", "count": 1, "place_Å": "1.43 -2.06 -0.02", "from_the_nearest_atom_with_the_most_spin_Å": 2.09, "neighbours": "3 Ga at 1.89 to 1.92 Å and 1 Mn at 2.09 Å", "spin_on_each_atom": {"HSE06": 0.062, "DD-PBE0": 0.068, "r²SCAN": 0.076, "PBEsol": 0.09, "PBEsol on the mesh": 0.09}, "spin_in_its_sphere_in_HSE06": {"s": 0.003, "p": 0.021}, "isotropic_a_MHz": {"HSE06": 1.9, "DD-PBE0": 1.97, "r²SCAN": 2.94, "PBEsol": 1.96, "PBEsol on the mesh": 1.9}, "core's_part_of_a_in_HSE06_MHz": -0.35, "axial_b_MHz": {"HSE06": 0.43, "DD-PBE0": 0.45, "r²SCAN": 0.48, "PBEsol": 0.51, "PBEsol on the mesh": 0.52}, "principal_values_in_HSE06_MHz": [2.77, 1.56, 1.37], "axis_of_b_in_HSE06": "0.83 -0.42 -0.36", "quadrupole_coupling_eQVzz/h_MHz": {"HSE06": -1.61, "DD-PBE0": -1.58, "r²SCAN": -1.54, "PBEsol": -1.38, "PBEsol on the mesh": -1.38}, "η_in_HSE06": 0.26}], "agreement_between_methods": {"about": "Each is against HSE06. The overlap is 1 − Σ|s − s′|/Σ(|s| + |s′|) over all atoms, and is 1 where their spins are the same. The counts and the mean are over the shells above that have a principal value of 5 MHz or more in HSE06, and the mean is of the changes' sizes, in the principal value whose axis lies nearest to that of HSE06's largest.", "DD-PBE0": {"overlap_of_the_atoms'_spins": 0.99, "shells_with_the_same_sign_of_a": "7 of 7", "same_strongest_shell": true, "mean_change_in_the_largest_principal_value_percent": 8}, "r²SCAN": {"overlap_of_the_atoms'_spins": 0.98, "shells_with_the_same_sign_of_a": "7 of 7", "same_strongest_shell": true, "mean_change_in_the_largest_principal_value_percent": 24}, "PBEsol": {"overlap_of_the_atoms'_spins": 0.95, "shells_with_the_same_sign_of_a": "6 of 7", "same_strongest_shell": true, "mean_change_in_the_largest_principal_value_percent": 41}}, "host_crystal": {"space_group": "P6_3mc", "primitive_cell_Å": ["3.1839 0.0000 0.0000", "-1.5920 2.7574 0.0000", "0.0000 0.0000 5.1846"], "supercell_matrix": [[3, -1, 1], [-2, -3, 2], [1, -2, -2]], "nearest_image_Å": 12.6}, "run_times": ["a rough start in PBEsol or PBEsol+U, an HSE06 relaxation, and the couplings in HSE06 and then in the three other methods, and in PBEsol on a mesh, in VASP (156 atoms): 15,053 s on 32 vCPUs (Intel Xeon)."]}